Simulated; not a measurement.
{"material": "amorphous Fe₅₆B₂₆Cr₁₈", "nominal_atomic_percent": {"B": 26.0, "Cr": 18.0, "Fe": 56.0}, "how_its_cells_were_made": "The learned potential PET-OMat-S 1.0 cooled 4 melts of about 100 atoms (starting temperature 2300 to 2500 K) at 64 to 69 K/ps, with its pressure corrected to DFT's, to 45% of their starting temperature, and then to 300 K in a few ps. VASP, in r²SCAN at one k-point, with collinear spin from a ferromagnetic start, then relaxed each glass's atoms and volume at 0 K. So fast a quench leaves more disorder than a real glass has, and the composition may really crystallise or unmix.", "cell": "Number 2 of 4. One cell's values scatter about the glass's.", "atoms_in_the_cell": {"B": 26, "Cr": 18, "Fe": 56}, "structure": {"method": "A learned potential's quench, relaxed in r²SCAN by VASP.", "cubic_cell_side_angstrom": 10.084, "positions_angstrom": {"B": [[3.48, 0.64, 7.32], [1.51, 3.61, 0.35], [4.91, 6.89, 1.09], [0.35, 0.26, 2.79], [7.03, 8.92, 2.34], [5.67, 8.56, 1.23], [6.57, 7.37, 4.9], [0.92, 7.49, 1.61], [3.69, 5.53, 1.2], [6.31, 2.4, 6.31], [4.72, 0.77, 4.26], [8.5, 4.74, 7.39], [8.05, 7.88, 9.49], [7.3, 7.41, 7.87], [1.26, 6.38, 3.05], [8.53, 1.82, 4.5], [4.36, 4.38, 8.65], [2.21, 8.04, 5.56], [3.65, 4.39, 4.42], [7.03, 1.65, 1.78], [2.42, 2.28, 9.61], [1.14, 0.83, 4.34], [0.99, 5.87, 8.78], [8.56, 1.06, 9.22], [9.1, 5.45, 5.88], [3.42, 9.21, 2.35]], "Cr": [[7.16, 10.0, 0.46], [1.77, 2.07, 1.75], [9.44, 6.71, 7.72], [9.66, 9.38, 9.55], [1.38, 8.6, 3.6], [4.03, 2.32, 5.64], [3.49, 8.44, 7.37], [2.31, 4.46, 2.61], [5.19, 6.17, 7.63], [8.03, 3.62, 5.59], [4.16, 2.67, 3.11], [6.5, 9.49, 4.54], [6.04, 3.61, 2.11], [3.0, 7.2, 2.14], [5.81, 8.28, 6.66], [2.18, 6.43, 7.09], [9.26, 8.76, 1.62], [1.61, 7.87, 9.36]], "Fe": [[1.92, 2.21, 7.28], [1.96, 3.13, 4.79], [1.59, 5.65, 0.69], [5.58, 5.15, 0.09], [2.24, 4.21, 8.62], [3.95, 8.78, 4.52], [7.18, 6.01, 6.29], [4.14, 2.31, 8.43], [7.33, 5.6, 3.82], [9.55, 6.69, 0.18], [2.13, 0.25, 8.85], [4.74, 5.36, 2.92], [7.2, 7.15, 1.28], [8.81, 2.69, 7.74], [0.57, 4.4, 6.79], [0.17, 6.99, 5.15], [9.47, 6.18, 2.45], [0.39, 2.05, 9.45], [0.77, 8.6, 6.99], [8.24, 8.36, 6.13], [3.8, 8.7, 0.25], [8.12, 3.16, 2.94], [3.62, 0.93, 0.78], [3.52, 6.33, 9.38], [7.88, 2.84, 0.06], [6.44, 1.92, 4.24], [3.64, 3.64, 0.55], [5.36, 0.22, 2.4], [4.76, 6.36, 5.22], [7.8, 4.93, 1.2], [5.71, 4.12, 5.0], [8.09, 0.46, 3.02], [1.57, 9.57, 1.23], [0.13, 2.29, 3.4], [0.07, 4.64, 4.2], [2.13, 0.09, 5.86], [4.97, 0.02, 8.78], [6.71, 1.57, 8.25], [9.86, 0.52, 7.49], [7.52, 5.72, 9.02], [2.85, 0.68, 3.39], [7.79, 0.87, 6.12], [5.85, 7.81, 9.35], [3.5, 4.47, 6.61], [6.31, 3.91, 7.78], [2.46, 6.11, 4.66], [0.05, 2.07, 5.77], [9.69, 4.45, 9.24], [9.94, 3.88, 1.52], [9.34, 1.25, 1.23], [7.56, 9.43, 8.14], [9.56, 9.84, 4.83], [5.54, 7.62, 3.11], [5.6, 2.08, 0.31], [5.27, 0.48, 6.38], [8.26, 7.9, 3.73]]}}, "density": {"method": "The volume that VASP's r²SCAN gave after the learned potential's quench.", "known_error": "Against 31 measured amorphous metals it was 3% high on average, and its root-mean-square error in a change was 9%.", "g_per_cm3": 7.04}}